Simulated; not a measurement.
{"formula": "MgAgBi", "space_group": "R3m", "property": "optical response and colour of a metal", "method": {"name": "r²SCAN+rVV10", "program": "dft", "known_error": "In our tests on 21 metals, its reflectance near 633 nm missed the measured one by 4 percentage points in the median, but by 19 to 28 in copper, TiN and AuAl₂, and in an earlier test by 38 in VN."}, "notes": ["The spectrum is that of independent particles, without local fields or spin–orbit coupling. The free electrons' damping isn't calculated, but taken as 0.1 eV. The transitions between bands are smeared by 0.1 eV, and their lifetimes, which would smooth peaks and dips, are left out.", "A reflectance is a flat surface's at normal incidence, and the colour is that of its mirror reflection in daylight. They and ε are means over polarisations. The film is free-standing and has that mean ε, and the sunlight is AM1.5G. The sphere is far smaller than the wavelength, and a value for a range is a mean over photon energy. The dip is the lowest clear local minimum from 390 to 750 nm, and its place is only rough.", "r²SCAN+rVV10 puts the filled d bands of Ag too high, so any transitions from them begin too low, in a true metal by some tenths of an eV. Local fields would change ε most for light polarised perpendicular to its layers.", "The lowest plasmon is taken as the first energy at which ε₁ rises through zero with an ε₂ under 2, or under 5 if that zero is sharp. The strongest peak of energy loss can lie far higher. Over 8 eV ε₁ often grazes zero, so the plasmon can be many eV wide, and another zero could have counted. Its energy hasn't been tested against measurement."], "values": {"unscreened_plasma_energy_of_free_electrons_eV": 3.48, "least_unscreened_plasma_energy_over_polarisations_eV": 3.25, "polarisation_of_plasmon_and_onset": "along c", "lowest_plasmon_eV": 10.52, "interband_onset_eV": null, "reflectance_percent": {"450 nm": 55, "550 nm": 55, "633 nm": 57, "650 nm": 57}, "permittivity_at_633_nm": {"ε1": -0.27, "ε2": 25}, "dip_in_reflectance": {"wavelength_nm": 490, "reflectance_percent": 53}, "interband_ε2": {"0.5 eV": 14, "0.75 eV": 8.7, "1 eV": 18, "1.25 eV": 26, "1.5 eV": 37, "2 eV": 24, "3 eV": 18, "5 eV": 5.1}, "plasmonic_quality_−ε1/ε2_at_633_nm": 0.01, "colour_CIELAB": {"L*": 79, "a*": 2, "b*": 0, "C*": 2}, "sunlight_absorbed_by_an_opaque_piece_percent": 45, "daylight_through_a_10_nm_film_percent": 21, "width_of_hyperbolic_range_eV": 0.0, "absorption_of_a_small_sphere_in_water_um2_per_um3": {"400 to 700 nm": 12, "700 to 1350 nm": 3.4}, "mean_interband_ε2_from_800_to_2500_nm": 20}, "structure": {"cell": {"a": 4.772, "c": 22.202}, "sites": [["Mg", "3a", 0, 0, 0], ["Mg", "3a", 0, 0, 0.4271], ["Ag", "3a", 0, 0, 0.1288], ["Ag", "3a", 0, 0, 0.6981], ["Bi", "3a", 0, 0, 0.2872], ["Bi", "3a", 0, 0, 0.8358]], "relaxed_in": "r²SCAN+rVV10", "starting_structure": "a calculated one from the Alexandria database"}, "ground_state": {"method": "r²SCAN+rVV10", "program": "dft", "energy_above_hull_meV_per_atom": 91, "magnetic_order": "none"}, "notes_on_the_results": {"notes": ["The free electrons' plasma energy is 3.48 eV (3.2 across c and 3.9 along c). The plasmon is given for light polarised along c, where the crystal conducts best. That polarisation's ε₁ first rises through zero at 0.67 eV, but with an ε₂ of 8.7 that is too damped to count as a plasmon. The lowest zero that is sharp, or has little loss, is the plasmon at 10.52 eV.", "Up to 8 eV, the mean ε₂ of the transitions between bands has a local peak of 38 at 1.6 eV. For light polarised along c, the ε₂ of the transitions between bands is already over 1 at 0.3 eV, the lowest energy that is looked at, so no onset is given. A clear window, in which it stays under 1 just above the plasmon, is looked for only where the plasmon lies under 5 eV.", "At 633 nm, by axis, ε is 4.8 + 21i across c and −10 + 32i along c. Depending on the polarisation, it reflects 51% across c and 67% along c, a contrast of 16 points.", "The absorption of a small sphere of it in water has no strong, clear peak between 0.5 and 5 eV, but rises to 90 μm² per μm³ by 5 eV. The sphere's plasmon needs ε₁ near −3.5 and a small ε₂.", "From 1.67 eV to 2.97 eV, ε₁ is negative for one polarisation and positive for another. But to count as hyperbolic it has to be larger in size than ε₂ in both, and no such range is 0.05 eV wide. Within that stretch it comes nearest at 2.60 eV, where ε is 5.0 + 18i across c and −8.7 + 19i along c.", "The remaining notes are on the crystal's structure and ground state.", "Another structure of this formula, one built by analogy with a form of MgAgSb, in space group F-43m, lies 48 meV per atom below the crystal."]}, "run_times": {"this_property": ["r²SCAN+rVV10 single point with independent-particle optics (6 atoms, 500 k-points, 87 bands, k·p interpolation between the k-points): 2.4 min on 4 vCPUs (Intel Xeon)."]}}